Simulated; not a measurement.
{"formula": "MgNiFe4O8", "space_group": "R3m", "property": "band gap", "method": {"name": "HSE06, without phonons or spin–orbit coupling", "program": "dft", "known_error": "In our tests on 44 magnetic insulators of 3d metals, HSE06 missed the measured gap, mostly an edge of absorption, by 0.7 eV on average, and was usually too wide."}, "notes": ["The least direct gap is taken within one spin.", "Excitations within a partly filled d shell can absorb light far below this gap.", "Coordinates of k are in the reciprocal axes of the conventional cell.", "The remaining notes are on the crystal's structure and ground state.", "r²SCAN+U can choose the wrong magnetic order, or give one to a crystal that really has none."], "caution": "The crystal's structure or ground state is in some doubt; see the notes after the results.", "structure": {"cell": {"a": 5.962, "c": 14.508}, "sites": [["Mg", "3a", 0, 0, 0], ["Ni", "3a", 0, 0, 0.376], ["Fe", "3a", 0, 0, 0.7546], ["Fe", "9b", 0.1641, 0.8359, 0.2114], ["O", "3a", 0, 0, 0.1354], ["O", "3a", 0, 0, 0.6218], ["O", "9b", 0.1596, 0.8404, 0.4646], ["O", "9b", 0.178, 0.822, 0.9545]], "relaxed_in": "r²SCAN+U (U = 2.4 eV on Ni and 2.5 eV on Fe)", "starting_structure": "a calculated one from the Materials Project"}, "values": {"band_gap_eV": 2.72, "gap_type": "between opposite spins", "valence_top_at": "Γ", "conduction_bottom_at": "Γ", "least_direct_gap_eV": 3.42, "least_direct_gap_at": "zone-boundary point k = (0, 0.5, 1)", "sizes_of_the_largest_moments_within_atomic_spheres_μB": {"Fe": 4.01, "Ni": 1.7, "O": 0.33}}, "measured": ["Measured on MgFe4NiO8 (alloy, Fd-3m): band gap 1.92 eV (nanostructure, UV-visible spectroscopy).", "Measured on MgFe4NiO8 (alloy, Fd-3m): band gap 1.85 eV (nanostructure, diffuse reflectance)."], "ground_state": {"method": "r²SCAN+U", "program": "dft", "energy_above_hull_meV_per_atom": 32, "band_gap_eV": 1.78, "magnetic_order": "ferrimagnetic"}, "notes_on_the_results": {"notes": ["The valence top is in the majority spin, and the conduction bottom in the other.", "The remaining notes are on the crystal's structure and ground state.", "Another structure of this formula, one from the Materials Project in space group C2/m, lies 32 meV per atom below the crystal."]}, "run_times": {"this_property": ["HSE06 single point (14 atoms, 4×4×4 k-mesh, spin-polarised): 35 s on 16 vCPUs (AMD EPYC)."]}}